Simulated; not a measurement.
{"formula": "Ti6BTe2", "space_group": "P-62m", "property": "electric field gradients and quadrupole couplings", "method": {"name": "r²SCAN", "program": "dft", "known_error": "In our tests on 74 crystals, none a known magnet or with a U, 83 quadrupole couplings lay typically 10% from the measured ones, but small ones can be far off, and in four salts with nearly degenerate d orbitals Fe's Mössbauer splittings were mostly 1.6 to 3 times too large."}, "notes": ["The gradients are for atoms at rest. Vzz is the tensor's principal value of largest size. A coupling is the size of eQVzz/h, for the isotope's tabulated quadrupole moment Q (Stone, IAEA, INDC(NDS)-0833, 2021). A site's number counts its element's sites in the structure's order.", "Spin–orbit coupling is left out, which can move the gradients at and beside Te. In our tests it moved some heavy elements' by next to nothing, and Bi's in Bi₂Se₃ by over half.", "The gradients are those of the magnetic state, whose order, uneven filling of the orbitals or slight distortion can give a site a gradient or an asymmetry that the structure's symmetry forbids. Where it makes a site's atoms differ, the largest is given. An NQR line leaves out the hyperfine field of that order, which would split it."], "caution": "Some of these results are doubtful; see the notes after them.", "values": {"sites": {"Ti1": {"Vzz_1e21_V_per_m2": 3.75, "asymmetry": 0.82, "isotope": "49Ti", "quadrupole_coupling_size_MHz": 22.4, "highest_NQR_line_MHz": 4.45}, "Ti2": {"Vzz_1e21_V_per_m2": -0.64, "asymmetry": 0.57, "isotope": "49Ti", "quadrupole_coupling_size_MHz": 3.82, "highest_NQR_line_MHz": 0.791}, "B": {"Vzz_1e21_V_per_m2": -0.75, "asymmetry": 0.0, "Vzz_axis": "along c", "isotope": "11B", "quadrupole_coupling_size_MHz": 0.738, "highest_NQR_line_MHz": 0.369}, "Te": {"Vzz_1e21_V_per_m2": -5.56, "asymmetry": 0.0}}}, "structure": {"cell": {"a": 6.983, "c": 3.542}, "sites": [["Ti", "3f", 0.3763, 0, 0], ["Ti", "3g", 0.776, 0, 0.5], ["B", "1a", 0, 0, 0], ["Te", "2d", "1/3", "2/3", 0.5]], "relaxed_in": "r²SCAN", "starting_structure": "a guess, made by putting other elements into another crystal's structure, and relaxing or resizing it with learned potentials"}, "ground_state": {"method": "r²SCAN", "program": "dft", "energy_above_hull_meV_per_atom": 32, "magnetic_order": "ferromagnetic", "kind_of_order_is_decided_in_this_method": false}, "notes_on_the_results": {"notes": ["By Löwdin's projections, B's p orbital along the axis of Vzz holds 0.99 electrons, and the two across it 0.97 each on average. These counts move charge from anions to cations, so they compare only between sites with like neighbours, and to about 0.03 electron. In our tests an imbalance of under 0.2 electron followed the gradient poorly.", "At Ti1, Ti2 and Te, a coarser mesh of k-points may change the gradient by up to a quarter, or by 0.04 × 10²¹ V/m² where it is small.", "Where the asymmetry is near 1, Vzz's sign and axis say little.", "The remaining notes are on the crystal's structure and ground state.", "The magnetic order is undecided, since the lowest states are too close to rank with confidence. DFT often gives a metal weak moments that the real one lacks, so this one's may not be real."]}, "run_times": {"this_property": ["r²SCAN single point with electric field gradients, 2 runs (9 atoms, spin-polarised): 57 s (1,458 k-points) and 76 s (3,312 k-points) on 16 vCPUs (AMD EPYC).", "r²SCAN single point (9 atoms, 686 k-points, spin-polarised): 93 s on 4 vCPUs (AMD EPYC).", "Together these used 42 vCPU-minutes."]}}